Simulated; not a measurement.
{"formula": "K2SrCaF6", "space_group": "P2_1/c", "property": "refractive index and optical absorption", "method": {"name": "r²SCAN by independent particles, moved to HSE06's gap, without excitons, local fields, phonons or spin–orbit coupling", "program": "dft", "known_error": "In our tests on 54 crystals with direct gaps over 1.2 eV, it missed the refractive index measured below the gap by 3% on average, while Abbe numbers were about a quarter too high, and absorption near the edge was often only half the measured."}, "notes": ["The onsets rest on HSE06's gap, which is too narrow in such halides, and leave out excitons, which lower a real edge and so take back part of that error. In our tests on five, that gap lay from 1.5 eV under the measured edge of absorption to 0.3 above it.", "The remaining notes are on the crystal's structure and ground state.", "The gap of a halide in r²SCAN is typically 25 to 35% too narrow, by our tests."], "structure": {"cell": {"a": 6.228, "b": 6.412, "c": 10.812, "beta": 124.92}, "sites": [["K", "4e", 0.2662, 0.0507, 0.7499], ["Sr", "2a", 0, 0, 0], ["Ca", "2d", 0.5, 0, 0.5], ["F", "4e", 0.1547, 0.0434, 0.259], ["F", "4e", 0.2673, 0.6987, 0.0546], ["F", "4e", 0.3629, 0.2144, 0.058]], "relaxed_in": "r²SCAN", "starting_structure": "a calculated one from the Alexandria database"}, "values": {"refractive_index_at_long_wavelengths": 1.41, "electronic_permittivity": 1.98, "refractive_index_at_589_nm": 1.41, "birefringence_at_long_wavelengths": 0.003, "birefringence_at_589_nm": 0.003, "abbe_number": 100, "onset_of_direct_absorption_at_1_per_μm_eV": 8.75, "onset_above_band_gap_eV": 0.04, "onset_of_direct_absorption_at_10_per_μm_eV": 9.41, "direct_absorption_at_589_nm_per_μm": 0, "efficiency_of_an_ideal_solar_cell_0.5_μm_thick_by_direct_absorption_percent": 0.0}, "ground_state": {"method": "r²SCAN", "program": "dft", "energy_above_hull_meV_per_atom": 35, "magnetic_order": "none"}, "notes_on_the_results": {"notes": ["Every transition is moved up by 1.32 eV, which makes the least direct gap 8.72 eV, as in HSE06. That is also its band gap, to within 0.02 eV.", "The transition across r²SCAN's least direct gap, at Γ, is allowed: its Kane energy 2|p|²/m is 3.36 eV, as a mean over polarisations. That is summed over the 2 transitions within about 0.03 eV of the lowest. Another strong transition lies only 0.04 eV higher, and isn't counted.", "The polarisations' onsets lie close together: their spread, from where one reaches 1 per μm to where all do, is 0.04 eV.", "Up to 16 eV, the mean ε₂, smoothed by 0.1 eV, has peaks of 2.7 at 11.9 eV and 1.6 at 14.5 eV."]}, "run_times": {"this_property": ["HSE06 single point with band energies (20 atoms, 18 k-points, bands at 8 k-points): 21 s on 16 vCPUs (Intel Xeon).", "r²SCAN single point with independent-particle optics (20 atoms, 60 k-points, 181 bands, k·p interpolation between the k-points): 3.1 min on 4 vCPUs (Intel Xeon).", "r²SCAN single point with independent-particle optics (20 atoms, 60 k-points, 1 k-point for the optics, 72 empty bands): 57 s on 4 vCPUs (Intel Xeon).", "Together these used 22 vCPU-minutes."]}}